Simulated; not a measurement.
{"formula": "AlTiN2", "space_group": "P4/mmm", "property": "lattice thermal conductivity", "of": {"temperature_K": 300}, "method": {"name": "the phonons' Boltzmann equation with three-phonon, four-phonon and isotope scattering but none by electrons, and wave-like tunnelling between branches, on forces from r²SCAN", "program": "The DFT code, phono3py 4.13 and FourPhonon 1.3, with our own scripts for the force constants", "known_error": "In our test on six metals, against the lattice's part in published calculations that have the electrons' scattering, three came within 15% and three were about 2 to 4 times too high, and four carbides and nitrides that we checked for their high values were 4 to 9 times too high."}, "notes": ["The conductivity is the ordered model's. Scattering by disorder is left out, so the disordered alloy's may be several times lower, above all where it mixes unlike masses.", "The conductivity is a mean over directions, for the perfect lattice as it is at 0 K, whether or not that survives to this temperature.", "The force constants were fitted to the forces in 96 randomly displaced supercells, without the long-range forces of Born charges, which need a gap.", "In r²SCAN the crystal has no gap, or one of under 0.1 eV. Heat that electrons carry, which is most of a good metal's, is left out, and so is their scattering of phonons. In our test, InAs, InSb and black phosphorus, whose calculated gaps are under 0.1 eV, came within 13% of their measured conductivities. Cu, TiC and θ-TaN came within 15% of the lattice's part in published calculations that have that scattering, but W was 4 times as high. Al was about 2 to 3.5 times as high as published even without it. TiN, HfN, TaC and NbC, which were checked for their high values, were 4 to 9 times as high as published lattice parts.", "The strongest bonds set the cubic forces' share, which says little of a loosely held atom.", "The carriers' medians are weighted by the heat that each mode carries, and that of the free path needn't be the product of the other two. These medians follow whichever modes still carry the heat, so more scattering can raise them.", "Branches are counted from the lowest at each wavevector.", "The phonons' mesh has 3,757 wavevectors, and a listed mode's share of the heat is that of all its equivalent wavevectors together. The modes nearest Γ also stand for the longer waves that the mesh misses, so their shares, and those of the lowest frequencies, depend on the mesh.", "Tunnelling between branches is in the conductivity, and is left out of the shares of the heat and of the medians. Tunnelling isn't calculated again for any figure in grains, with one isotope or without four-phonon scattering.", "The grains' walls are taken to scatter every phonon.", "The heat capacity and the diffusivity too are the vibrations' alone.", "The supercells' electrons are smeared by 0.2 eV, which weakens any anomaly that comes from the Fermi surface.", "Wavevectors q are in the reciprocal axes of the conventional cell."], "caution": "The crystal's structure or ground state is in some doubt; see the notes after the results.", "structure": {"cell": {"a": 2.927, "c": 4.204}, "sites": [["Al", "1a", 0, 0, 0], ["Ti", "1d", 0.5, 0.5, 0.5], ["N", "1b", 0, 0, 0.5], ["N", "1c", 0.5, 0.5, 0]], "relaxed_in": "r²SCAN", "starting_structure": "an ordered model of a disordered alloy, made by putting other elements into a structure from the Materials Project or the Crystallography Open Database and relaxing it with the learned potential PET-OMat"}, "values": {"conductivity_W_per_m_K": 26, "conductivity_by_axis_W_per_m_K": {"a": 27, "b": 27, "c": 23}, "isotopically_pure_conductivity_W_per_m_K": 26, "conductivity_in_100_nm_grains_W_per_m_K": 16, "lattice_thermal_diffusivity_mm2_per_s": 7.9, "isochoric_heat_capacity_MJ_per_m3_K": 3.25, "heat_carriers": {"median_free_path_nm": 42, "median_speed_km_per_s": 5.8, "median_lifetime_ps": 7.2, "percent_of_heat_capacity_that_carries_half_the_heat": 1.3}, "frequency_below_which_heat_is_carried_cm-1": {"50%": 164, "90%": 314}, "percent_of_heat_by_frequency_cm-1": {"0 to 50": 10, "50 to 100": 21, "100 to 150": 14, "150 to 200": 16, "200 to 250": 17, "250 to 300": 11, "300 to 350": 5, "350 to 400": 2, "400 to 450": 2, "over 450": 4}, "percent_of_heat_by_branch": {"1": 18, "2": 38, "3": 29, "4": 4, "5": 4, "6": 2, "7 to 12": 5}, "modes_that_carry_the_most_heat": [{"branch": 2, "at": "q = (1/17, 0, 0)", "equivalent_wavevectors": 4, "frequency_cm-1": 45, "speed_km_per_s": 6.6, "lifetime_ps": 120, "percent_of_heat": 4.7}, {"branch": 3, "at": "q = (1/17, 0, 0)", "equivalent_wavevectors": 4, "frequency_cm-1": 72, "speed_km_per_s": 11, "lifetime_ps": 35, "percent_of_heat": 3.7}, {"branch": 3, "at": "q = (1/17, 0, 1/13)", "equivalent_wavevectors": 8, "frequency_cm-1": 99, "speed_km_per_s": 11, "lifetime_ps": 20, "percent_of_heat": 3.5}, {"branch": 1, "at": "q = (0, 0, 1/13)", "equivalent_wavevectors": 2, "frequency_cm-1": 41, "speed_km_per_s": 6.7, "lifetime_ps": 130, "percent_of_heat": 2.4}, {"branch": 2, "at": "q = (0, 0, 1/13)", "equivalent_wavevectors": 2, "frequency_cm-1": 41, "speed_km_per_s": 6.7, "lifetime_ps": 130, "percent_of_heat": 2.4}, {"branch": 2, "at": "q = (1/17, 1/17, 1/13)", "equivalent_wavevectors": 8, "frequency_cm-1": 77, "speed_km_per_s": 6.6, "lifetime_ps": 34, "percent_of_heat": 2.0}, {"branch": 1, "at": "q = (1/17, 1/17, 0)", "equivalent_wavevectors": 4, "frequency_cm-1": 63, "speed_km_per_s": 6.5, "lifetime_ps": 52, "percent_of_heat": 1.7}, {"branch": 2, "at": "q = (1/17, 1/17, 0)", "equivalent_wavevectors": 4, "frequency_cm-1": 65, "speed_km_per_s": 6.5, "lifetime_ps": 44, "percent_of_heat": 1.5}], "heat_capacity_weighted_anharmonic_linewidth_percent_of_frequency": 1.4, "cubic_forces_at_classical_thermal_displacements_percent_of_harmonic": 12, "four_phonon_percent_of_heat_carrying_phonons_scattering": 7, "tunnelling_percent_of_conductivity": 1}, "ground_state": {"method": "r²SCAN", "program": "dft", "energy_above_hull_meV_per_atom": 267, "magnetic_order": "none"}, "notes_on_the_results": {"notes": ["The conductivity would be 8% higher without four-phonon scattering, and unchanged in the relaxation-time approximation.", "Our own correction for the longest sound waves, which phono3py's mesh samples poorly, gives 10% of the conductivity.", "A separate calculation of its harmonic spectrum, by frozen waves, found no imaginary mode at its own wavevectors.", "The remaining notes are on the crystal's structure and ground state.", "Another structure of this formula, one from the Materials Project in space group R-3m, lies 50 meV per atom below the crystal."]}, "run_times": {"this_property": ["Drawing of randomly displaced supercells: 1 s on 4 vCPUs (AMD EPYC).", "r²SCAN single point, 90 runs: from 5 s (24 atoms, 72 k-points) to 24 s (32 atoms, 144 k-points) on 16 vCPUs (AMD EPYC), summing to 15 min.", "r²SCAN single point, 10 runs (16 atoms): from 12 s to 19 s (both of those: 5×5×5 k-mesh) on 4 vCPUs, summing to 2.9 min.", "phono3py and FourPhonon, phonon Boltzmann transport with three-phonon scattering and randomly sampled four-phonon processes, after a fit of force constants to given forces (4 atoms, 3,757 three-phonon q-points): 2.2 min on 16 vCPUs (Intel Xeon).", "Together these used 4.9 vCPU-hours."]}}